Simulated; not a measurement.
{"formula": "Ti2Mn2RhIrGa2", "space_group": "P-4m2", "property": "magnetic ground state among collinear orders", "method": {"name": "r²SCAN", "program": "dft", "known_error": "On insulators without a U in our tests, it told rightly whether a magnet has a net moment or is an antiferromagnet in 124 of 135, missed measured ordered moments by 0.4 μB on average, and gave an order to 9 of 22 that really have none. Its competing phases and elements may have used any of our builds. Put on one zero, their energies agreed within 0.13 meV per atom in nine of ten, but about one magnetic run in fifty ended in another state."}, "notes": ["The moments are spins alone, and a site's is that within a sphere whose radius is about 0.4 of its atom's shortest bond.", "A label such as Mn1 counts that element's sites, in the structure's order.", "The values with spin–orbit coupling rest on a further run, with no atom moved and the spins started along c. All the others leave it out."], "caution": "Some of these results are doubtful; see the notes after them.", "values": {"magnetic_order": "antiferromagnetic", "kind_of_order_is_decided_in_this_method": true, "net_moment_μB_per_formula_unit": 0.0, "site_moments_μB": {"Mn1": [3.66, -3.66], "Mn2": [3.68, -3.68]}, "with_spin_orbit": {"sizes_of_spin_moments_μB": {"Mn": 3.66}}, "without_it_on_the_same_k_points": {"sizes_of_spin_moments_μB": {"Mn": 3.67}}, "list_of_orders": [{"order": "the ground state's order (spins opposed in half of the Mn1–Mn2 pairs at 4.29 Å, all of the Mn1–Mn1 pairs at 4.43 Å, all of the Mn2–Mn2 pairs at 4.43 Å and all of the Mn1–Mn1 pairs at 5.85 Å)", "energy_meV_per_magnetic_atom": -195}, {"order": "spins opposed in half of the Mn1–Mn2 pairs at 4.29 Å, none of the Mn1–Mn1 pairs at 4.43 Å, all of the Mn2–Mn2 pairs at 4.43 Å and all of the Mn1–Mn1 pairs at 5.85 Å", "energy_meV_per_magnetic_atom": -152}, {"order": "spins opposed in half of the Mn1–Mn2 pairs at 4.29 Å, all of the Mn1–Mn1 pairs at 4.43 Å, all of the Mn2–Mn2 pairs at 4.43 Å and none of the Mn1–Mn1 pairs at 5.85 Å", "energy_meV_per_magnetic_atom": -147}, {"order": "spins opposed in all of the Mn1–Mn2 pairs at 4.29 Å, none of the Mn1–Mn1 pairs at 4.43 Å, none of the Mn2–Mn2 pairs at 4.43 Å and none of the Mn1–Mn1 pairs at 5.85 Å", "energy_meV_per_magnetic_atom": -144}, {"order": "parallel spins", "energy_meV_per_magnetic_atom": 0}]}, "structure": {"cell": {"a": 4.432, "c": 5.847}, "sites": [["Ti", "2g", 0, 0.5, 0.2503], ["Mn", "1a", 0, 0, 0], ["Mn", "1c", 0.5, 0.5, 0.5], ["Rh", "1b", 0.5, 0.5, 0], ["Ir", "1d", 0, 0, 0.5], ["Ga", "2g", 0, 0.5, 0.7524]], "relaxed_in": "r²SCAN", "starting_structure": "a calculated one from the Open Quantum Materials Database"}, "ground_state": {"method": "r²SCAN", "program": "dft", "energy_above_hull_meV_per_atom": 44}, "notes_on_the_results": {"notes": ["By their coarse meshes of k-points, the list's energies can be several meV off.", "Spins are opposed in half of the Mn1–Mn2 pairs at 4.29 Å and in all of the Mn1–Mn1 pairs at 4.43 Å. The spins form (111) layers 1.4 Å apart, two up and two down.", "This is the lowest state found from 17 collinear starts. The list's distances and energies, per Mn, are from rougher runs with fewer k-points, on one structure close to the final one. With the two compared states relaxed and with the full k-points, this state lies 187 meV per Mn below the state whose large Mn spins are parallel. The list leaves out further states, from −117 up.", "Calculated moments can open a gap as narrow as this crystal's in one that is really a metal, as r²SCAN's do in TaSe₂, though a real gap may also be wider."]}}